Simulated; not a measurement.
{"formula": "WIrP", "space_group": "Pnma", "property": "relaxed structure and formation energy", "method": {"name": "r²SCAN", "program": "our DFT code", "known_error": "On compounds other than oxides and halides in our tests, it missed measured formation enthalpies by 0.06 eV per atom and volumes by 1.6% on average. Its competing phases and elements may have used any of our builds. Put on one zero, their energies agreed within 0.13 meV per atom in nine of ten, but about one magnetic run in fifty ended in another state."}, "notes": ["A learned potential took the relaxation's first steps, and DFT finished it. No distortion of lower symmetry was looked for, except any that an order of spins or orbitals brings, so the crystal may be unstable against one.", "The values with spin–orbit coupling rest on a further run, with no atom moved. All the others leave it out. In our tests on six compounds, our DFT code and VASP differed by 0.01 eV per atom on average in the coupling's effect on the formation energy.", "The hull is built from a list of measured and predicted phases of these elements, in the same method. Most of those were relaxed by a learned potential and then loosely by DFT, which in a few left the potential's cell as it was.", "In our tests the cohesive energies of 22 transition metals missed by 0.4 eV per atom on average, and a compound carries its elements' errors in proportion.", "The states at the Fermi level are averaged over about 0.1 eV.", "The formation energy is relative to bcc W, fcc Ir and black P (measured enthalpies usually start from red P or else from white P, which lies higher).", "Our list of phases has no other structure of this formula, so none was compared."], "structure": {"cell": {"a": 5.977, "b": 3.993, "c": 6.996}, "sites": [["W", "4c", 0.0368, 0.25, 0.1573], ["Ir", "4c", 0.1319, 0.25, 0.5784], ["P", "4c", 0.248, 0.25, 0.8836]], "relaxed_in": "r²SCAN", "before_relaxation": {"source": "a guess, made by putting other elements into a known structure and scaling its cell", "space_group": "Pnma", "cell": {"a": 6.067, "b": 3.932, "c": 7.047}, "sites": [["W", "4c", 0.0334, 0.25, 0.1683], ["Ir", "4c", 0.1399, 0.25, 0.5692], ["P", "4c", 0.2682, 0.25, 0.8791]]}}, "values": {"formation_energy_eV_per_atom": -0.325, "energy_above_hull_meV_per_atom": 189, "cohesive_energy_eV_per_atom": 6.48, "band_gap_eV": 0.0, "states_at_fermi_level_per_eV_per_atom": 0.14, "unenhanced_sommerfeld_coefficient_mJ_per_K2_per_mol_of_atoms": 0.34, "density_g_per_cm3": 16.19, "volume_Å3_per_atom": 13.91, "magnetic_order": "none", "formation_energy_with_spin_orbit_eV_per_atom": -0.287, "band_gap_with_spin_orbit_eV": 0.0, "states_at_fermi_level_with_spin_orbit_per_eV_per_atom": 0.14, "dimensions_of_bonding": 3, "is_polar": false, "nearest_neighbours_Å": {"Ir–P": 2.25, "W–P": 2.29}, "neighbours": {"W": "5 P (1 at 2.29, 2 at 2.64 and 2 at 2.85 Å), 6 Ir at 2.87 to 3.00 Å and 4 W (2 at 3.00 and 2 at 3.26 Å)", "Ir": "4 P (1 at 2.25, 1 at 2.31 and 2 at 2.52 Å), 2 Ir at 2.77 Å and 6 W at 2.87 to 3.00 Å [IrP₄ tetrahedron, uneven bonds, angles 101 to 115°]", "P": "4 Ir (1 at 2.25, 1 at 2.31 and 2 at 2.52 Å) and 5 W (1 at 2.29, 2 at 2.64 and 2 at 2.85 Å)"}, "lowest_mixture_of_other_formulas": [{"formula": "IrP2", "space_group": "P2_1/c", "share_of_atoms": 0.5, "formation_energy_eV_per_atom": -0.829, "structure_is_from": "the Materials Project"}, {"formula": "WIr", "space_group": "Pmma", "share_of_atoms": 0.333, "formation_energy_eV_per_atom": -0.301, "structure_is_from": "the Materials Project"}, {"formula": "W", "share_of_atoms": 0.167}], "energy_above_that_mixture_meV_per_atom": 189}, "notes_on_the_results": {"notes": ["Through its 5 P, W shares edges with 6 W and 6 Ir, and corners with 8 W (W–P–W 135 to 139°) and 8 Ir. Through its 4 P, Ir shares edges with 6 W and 2 Ir, and corners with 8 W and 8 Ir (Ir–P–Ir 105 to 127°).", "No lower state came from starting with parallel spins.", "It has no gap, as the valence and conduction bands overlap, by at least 0.24 eV.", "With spin–orbit coupling it has no gap, as the valence and conduction bands overlap by at least 0.17 eV. Without it there is none, as they overlap by at least 0.24 eV. The two overlaps come from different k-points, so a change in them needn't all be the coupling's."]}, "run_times": {"relaxation_and_ground_state": ["The learned potential PET-MAD, first guess at the structure, which DFT may not use (12 atoms): 20 s on 4 vCPUs (AMD EPYC).", "Our DFT code, r²SCAN single point, 5 runs (12 atoms): from 9 s (200 k-points, light settings) to 22 s (540 k-points) on 4 vCPUs (AMD EPYC), summing to 72 s.", "Our DFT code, r²SCAN relaxation (12 atoms, 224 k-points, 10 steps): 15 s on 16 vCPUs (AMD EPYC).", "Our DFT code, r²SCAN single point with band energies, 2 runs (12 atoms, 280 k-points): 13 s (bands at 246 k-points) and 27 s (bands at 691 k-points) on 16 vCPUs (AMD EPYC).", "Our DFT code, r²SCAN single point with band energies, 2 runs (12 atoms, 280 k-points): 14 s (bands at 7 k-points) and 15 s (bands at 17 k-points) on 4 vCPUs (AMD EPYC).", "Our DFT code, r²SCAN single point with density of states (12 atoms, 128 k-points, 1,024-point k-mesh for the density of states): 13 s on 16 vCPUs (AMD EPYC).", "Our DFT code, r²SCAN+SOC single point with density of states (12 atoms, 128 k-points, 1,024-point k-mesh for the density of states): 30 s on 16 vCPUs (AMD EPYC).", "Our DFT code, r²SCAN+SOC single point with band energies (12 atoms, 128 k-points, bands at 15 k-points): 14 s on 16 vCPUs (AMD EPYC).", "Together these used 38 vCPU-minutes."]}}